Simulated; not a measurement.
{"material": "amorphous SiO₂/largely crystalline HfO₂ with an oxide layer of 75% P and 25% Ga", "family": "dipole layers between amorphous silica and largely crystalline hafnia", "design": {"dopant": "P", "codopant": "Ga", "share": 25}, "added_cations_1e14_per_cm2": {"Ga": 1.81, "P": 5.44}, "method": "Learned potentials made this structure. NEP89 quenched the two films, and PET-MAD relaxed them, and then, with every mass set to 25 u, melted the middle of the stack at 5000 K, held it at 3200 K for 4.5 ps, cooled it to 1400 K in 9 ps and then to 100 K, and relaxed it. r²SCAN at 500 eV (PAW, Γ point, dipole correction) then relaxed it for up to 12 steps, towards 0.12 eV/Å. Atoms tagged 0 stayed where the potentials put them, and those tagged 2 moved as one body. The undoped stacks' and crystalline oxides' values were calculated beforehand in the DFT code, with the same PAW files. A threshold shift is the vacuum step of a blank, which is the same stack with a layer of HfO₂, less this stack's. In trials with P alone, no chain of bonds joined the silica to the hafnia in 3 of 16 cells. The shift of such a cell is that of two separate faces with the oxide between them, and not of a bonded gate stack.", "check_against_measurements": "This method missed its check: for six elements, differences between mean shifts were 0.32 V off, where 0.25 was allowed and predicting no change gives 0.44. That supports a large change's direction, and not its size. The other quantities are unchecked. No measured shift was compared for Ga. No measured shift was compared for P.", "limits": "There is no silicon channel, gate metal or fixed charge, and the layer was put at the interface by hand. The potentials have no explicit long-range electrostatics. PET-MAD's energies favour large dipoles more than r²SCAN's do, so it probably exaggerates differences between layers. The slab's free faces can set its gap. The melt's height is fixed by an assumed volume for each oxide, which the added thickness mostly repeats.", "note": "This is one small glass. Its step scatters from glass to glass by 0.6 to 1.2 V, depending on the layer, so only the mean of many is a prediction. A state's shares are as the DFT code divides it among the atoms, and another division would give other shares.", "zero_of_the_shifts": "The blank only adds HfO₂ to HfO₂, which should shift nothing, yet its vacuum step lies 0.26 ± 0.05 V from that of the stack with no layer, for an unknown cause. So the zero of these shifts is unsure by about that much, and those from the blank were mostly more negative than the measured ones.", "threshold_shift_of_all_cells_V": {"mean": -0.287, "standard_error": 0.1, "cells": 124, "mean_from_the_stack_with_no_layer": -0.021}, "r2SCAN": {"vacuum_step_hafnia_less_silica_eV": -0.58, "slab_gap_eV": 3.633, "highest_filled_state_shares": {"O": 0.95, "Si": 0.0, "Hf": 0.05, "Ga": 0.0, "P": 0.0}, "lowest_empty_state_shares": {"O": 0.57, "Si": 0.3, "Hf": 0.03, "Ga": 0.09, "P": 0.01}, "threshold_shift_V": -1.806, "largest_force_left_eV_per_angstrom": 0.114, "dopants": {"Ga": {"effective_coordination_number": 3.63, "oxygen_bond_angstrom": 1.838, "share_of_its_oxygens_on_Si": 0.38, "share_of_its_oxygens_on_Hf": 0.25}, "P": {"effective_coordination_number": 3.85, "oxygen_bond_angstrom": 1.531, "share_of_its_oxygens_on_Si": 0.18, "share_of_its_oxygens_on_Hf": 0.5}}, "Si_O_Si_bridges": 44, "oxygens_on_one_Si": 8, "O_O_bonds": 0}, "structure_from_the_learned_potentials": {"cell_angstrom": [10.5, 10.5, 30.0], "elements": "O Si Si Si O O O Si O O O Si Si O Si O Si Si Si O Si O O Si O O O Si Si O O O O O Si O O Si O O Si O O O O Si O O Si O O O O Si O Si O O O Si Si O O Si O O O O O O O O Hf O O Hf O O O O Hf O O Hf Hf O Hf O O O Hf O Hf O O O O O Hf O Hf O O O Hf O O Hf O O Hf Hf O O Hf O O O O Hf Hf O O O O Hf O Hf O O Hf O O O Hf O O O Hf O Hf O O Hf O Ga O O P O O P O O O P O P P O O O Ga O O P O O O O", "tags": "11100011111001000110111001011001110001011000001100101011000001110010000121212211121221122211111221212111221211112122221122111122221211222222112111111111111111111111111111", "positions_angstrom": [[4.176, 2.962, 12.738], [4.354, 4.139, 11.615], [6.378, 7.401, 9.314], [1.159, 3.825, 6.113], [6.919, 7.622, 6.128], [6.469, 1.469, 6.35], [10.133, 4.078, 10.018], [9.181, 3.588, 11.242], [7.68, 9.99, 18.813], [10.256, 9.146, 14.507], [5.706, 2.585, 17.021], [8.874, 3.632, 6.438], [10.361, 4.846, 8.614], [2.182, 9.815, 13.436], [3.841, 4.795, 5.917], [1.033, 4.197, 7.7], [7.846, 0.888, 7.027], [7.832, 0.997, 10.156], [4.843, 9.952, 10.067], [4.77, 3.497, 5.518], [7.036, 5.653, 11.833], [9.47, 0.56, 10.323], [4.934, 10.367, 18.227], [8.081, 8.376, 7.012], [1.217, 0.791, 8.35], [8.439, 4.85, 11.914], [1.856, 8.238, 7.53], [2.381, 0.023, 11.858], [0.327, 10.497, 9.543], [8.982, 2.022, 6.732], [10.392, 9.069, 8.982], [5.882, 4.549, 11.772], [5.396, 8.437, 10.075], [5.58, 8.909, 13.842], [2.26, 1.358, 7.247], [3.602, 4.779, 7.516], [3.718, 9.927, 8.74], [0.927, 2.287, 13.098], [2.317, 4.683, 5.324], [8.012, 2.491, 10.817], [3.593, 2.651, 14.212], [7.567, 8.204, 8.572], [1.594, 2.268, 6.098], [10.159, 4.002, 5.487], [4.715, 6.122, 5.595], [6.066, 3.047, 6.401], [3.355, 5.359, 11.949], [6.241, 0.394, 10.442], [0.318, 7.854, 8.006], [0.245, 6.421, 8.779], [1.31, 10.133, 10.771], [8.157, 9.908, 6.471], [0.291, 1.113, 14.003], [4.162, 3.597, 8.458], [10.248, 3.044, 12.358], [6.341, 7.56, 14.334], [7.372, 3.883, 5.876], [3.384, 2.216, 8.059], [7.768, 0.681, 8.613], [3.17, 9.232, 7.364], [5.41, 7.195, 6.605], [4.063, 3.747, 10.065], [7.021, 6.444, 10.423], [0.979, 10.285, 14.597], [5.585, 6.609, 8.12], [2.811, 0.039, 6.47], [2.041, 1.591, 12.156], [9.612, 7.793, 6.885], [8.996, 4.578, 7.761], [4.389, 8.449, 6.673], [5.712, 3.369, 7.973], [3.893, 10.284, 11.374], [4.286, 0.035, 24.247], [1.619, 8.703, 20.785], [5.758, 0.036, 22.862], [3.586, 0.366, 20.384], [2.993, 8.793, 24.619], [8.278, 7.034, 22.668], [8.648, 1.83, 19.038], [7.049, 8.89, 20.972], [0.757, 1.637, 19.503], [8.281, 3.535, 22.669], [10.435, 10.082, 19.406], [4.286, 3.536, 24.25], [6.87, 5.288, 23.154], [2.366, 0.46, 18.694], [0.844, 5.371, 19.139], [5.753, 7.037, 22.86], [0.187, 1.785, 24.67], [0.186, 8.787, 24.672], [6.511, 1.702, 18.67], [9.59, 5.112, 20.293], [8.451, 3.375, 20.543], [7.205, 1.666, 21.026], [1.735, 5.645, 20.937], [3.032, 0.037, 22.661], [5.434, 8.784, 24.675], [4.247, 8.876, 20.432], [9.538, 3.535, 24.25], [2.434, 5.758, 15.926], [1.619, 5.29, 23.148], [9.901, 1.809, 21.058], [2.248, 7.575, 11.334], [2.02, 1.564, 20.977], [1.623, 1.788, 23.147], [0.502, 7.039, 22.857], [9.603, 8.777, 21.205], [6.873, 1.786, 23.155], [4.574, 5.523, 20.599], [9.922, 7.114, 15.798], [5.916, 8.716, 19.217], [8.554, 6.856, 20.636], [5.758, 3.537, 22.863], [7.208, 5.277, 21.034], [1.622, 8.788, 23.146], [0.507, 0.038, 22.856], [0.184, 5.287, 24.673], [5.431, 5.287, 24.676], [1.259, 5.967, 13.076], [3.253, 6.936, 20.421], [9.536, 7.036, 24.25], [8.284, 0.03, 22.669], [4.842, 7.133, 18.535], [6.902, 3.641, 19.126], [4.603, 4.762, 17.525], [8.599, 0.226, 20.643], [3.03, 3.538, 22.666], [9.541, 0.034, 24.249], [8.244, 5.288, 24.623], [8.247, 1.788, 24.624], [3.363, 0.36, 16.912], [2.99, 5.292, 24.619], [4.94, 1.654, 19.981], [10.159, 4.72, 15.161], [6.871, 8.786, 23.153], [3.026, 7.046, 22.664], [0.505, 3.538, 22.857], [2.994, 1.789, 24.618], [4.283, 7.038, 24.248], [5.434, 1.786, 24.676], [3.85, 6.807, 16.73], [10.346, 7.482, 19.366], [8.244, 8.786, 24.626], [5.95, 5.413, 19.278], [4.298, 3.718, 15.261], [3.818, 8.845, 14.236], [6.807, 6.613, 13.101], [10.024, 5.42, 17.559], [0.231, 8.752, 20.145], [7.335, 0.727, 16.749], [1.934, 3.236, 14.08], [4.448, 3.401, 16.803], [1.516, 10.458, 16.062], [7.908, 8.204, 14.719], [5.439, 6.83, 15.454], [7.617, 9.848, 17.223], [3.58, 8.829, 16.094], [9.374, 5.537, 16.208], [9.236, 8.408, 15.392], [2.398, 6.588, 18.574], [3.346, 7.195, 13.6], [7.258, 7.002, 19.151], [1.38, 5.102, 14.671], [6.645, 8.722, 17.075], [3.272, 2.515, 17.197], [2.515, 6.626, 12.418], [3.68, 1.189, 14.861], [9.046, 9.329, 16.664], [7.914, 5.505, 16.119], [0.995, 3.431, 18.878]]}, "structure_after_r2SCAN": {"cell_angstrom": [10.5, 10.5, 30.0], "elements": "O Si Si Si O O O Si O O O Si Si O Si O Si Si Si O Si O O Si O O O Si Si O O O O O Si O O Si O O Si O O O O Si O O Si O O O O Si O Si O O O Si Si O O Si O O O O O O O O Hf O O Hf O O O O Hf O O Hf Hf O Hf O O O Hf O Hf O O O O O Hf O Hf O O O Hf O O Hf O O Hf Hf O O Hf O O O O Hf Hf O O O O Hf O Hf O O Hf O O O Hf O O O Hf O Hf O O Hf O Ga O O P O O P O O O P O P P O O O Ga O O P O O O O", "tags": "11100011111001000110111001011001110001011000001100101011000001110010000121212211121221122211111221212111221211112122221122111122221211222222112111111111111111111111111111", "positions_angstrom": [[4.208, 2.881, 12.563], [4.416, 4.136, 11.561], [6.38, 7.399, 9.298], [1.159, 3.825, 6.113], [6.919, 7.622, 6.128], [6.469, 1.469, 6.35], [10.164, 4.046, 9.993], [9.191, 3.587, 11.206], [7.833, 10.255, 18.374], [10.387, 9.097, 14.212], [5.88, 2.787, 16.659], [8.874, 3.632, 6.438], [10.361, 4.846, 8.614], [2.244, 9.891, 13.29], [3.841, 4.795, 5.917], [1.033, 4.197, 7.7], [7.846, 0.888, 7.027], [7.847, 0.99, 10.153], [4.874, 9.951, 10.042], [4.77, 3.497, 5.518], [7.072, 5.622, 11.742], [9.478, 0.548, 10.326], [5.083, 10.517, 17.854], [8.081, 8.376, 7.012], [1.217, 0.791, 8.35], [8.488, 4.871, 11.859], [1.856, 8.238, 7.53], [2.407, 0.094, 11.75], [0.33, 10.492, 9.533], [8.982, 2.022, 6.732], [10.392, 9.069, 8.982], [5.961, 4.474, 11.676], [5.411, 8.432, 10.075], [5.637, 8.95, 13.559], [2.26, 1.358, 7.247], [3.602, 4.779, 7.516], [3.718, 9.927, 8.74], [0.937, 2.301, 12.995], [2.317, 4.683, 5.324], [8.026, 2.494, 10.783], [3.623, 2.701, 14.043], [7.567, 8.204, 8.572], [1.594, 2.268, 6.098], [10.159, 4.002, 5.487], [4.715, 6.122, 5.595], [6.066, 3.047, 6.401], [3.508, 5.35, 12.08], [6.274, 0.375, 10.439], [0.318, 7.854, 8.006], [0.245, 6.421, 8.779], [1.336, 10.083, 10.724], [8.157, 9.908, 6.471], [0.315, 1.108, 13.871], [4.162, 3.597, 8.458], [10.233, 3.065, 12.332], [6.4, 7.633, 14.132], [7.372, 3.883, 5.876], [3.384, 2.216, 8.059], [7.768, 0.681, 8.613], [3.17, 9.232, 7.364], [5.41, 7.195, 6.605], [4.022, 3.815, 10.033], [7.044, 6.395, 10.334], [1.034, 10.287, 14.439], [5.585, 6.609, 8.12], [2.811, 0.039, 6.47], [2.007, 1.653, 11.974], [9.612, 7.793, 6.885], [8.996, 4.578, 7.761], [4.389, 8.449, 6.673], [5.712, 3.369, 7.973], [3.926, 10.339, 11.322], [4.561, 0.272, 23.781], [1.864, 8.922, 20.303], [6.033, 0.273, 22.396], [3.85, 0.587, 19.998], [3.268, 9.03, 24.153], [8.553, 7.272, 22.201], [8.955, 2.05, 18.587], [7.339, 9.06, 20.503], [1.019, 1.864, 19.075], [8.556, 3.772, 22.202], [10.648, 10.304, 18.944], [4.561, 3.773, 23.783], [7.145, 5.526, 22.687], [2.556, 0.584, 18.38], [1.052, 5.589, 18.739], [6.028, 7.274, 22.393], [0.462, 2.022, 24.204], [0.461, 9.024, 24.206], [6.799, 1.957, 18.274], [9.881, 5.381, 19.971], [8.772, 3.62, 20.097], [7.491, 1.904, 20.55], [2.007, 5.848, 20.489], [3.308, 0.274, 22.195], [5.709, 9.022, 24.209], [4.51, 9.086, 20.065], [9.813, 3.772, 23.784], [2.389, 5.753, 15.792], [1.894, 5.527, 22.682], [10.172, 2.032, 20.628], [2.373, 7.424, 11.114], [2.295, 1.833, 20.536], [1.898, 2.025, 22.68], [0.777, 7.276, 22.391], [9.879, 9.011, 20.77], [7.148, 2.023, 22.689], [4.837, 5.727, 20.185], [9.927, 7.133, 15.56], [6.117, 8.906, 18.794], [8.773, 7.127, 20.171], [6.033, 3.774, 22.396], [7.466, 5.526, 20.562], [1.897, 9.025, 22.679], [0.782, 0.274, 22.39], [0.46, 5.524, 24.206], [5.706, 5.524, 24.209], [1.269, 5.925, 12.889], [3.531, 7.15, 20.014], [9.811, 7.274, 23.783], [8.559, 0.267, 22.203], [5.013, 7.319, 18.163], [7.214, 3.872, 18.684], [4.698, 4.894, 17.244], [8.876, 0.454, 20.189], [3.306, 3.775, 22.199], [9.816, 0.271, 23.782], [8.519, 5.526, 24.157], [8.522, 2.025, 24.158], [3.5, 0.42, 16.623], [3.266, 5.529, 24.152], [5.212, 1.857, 19.55], [10.125, 4.724, 14.964], [7.146, 9.023, 22.686], [3.301, 7.283, 22.197], [0.78, 3.776, 22.391], [3.269, 2.026, 24.152], [4.558, 7.275, 23.782], [5.71, 2.023, 24.209], [3.852, 6.89, 16.469], [10.56, 7.724, 18.891], [8.519, 9.023, 24.159], [6.197, 5.613, 18.843], [4.335, 3.832, 14.998], [3.9, 8.918, 14.009], [6.812, 6.616, 12.952], [9.976, 5.484, 17.347], [0.473, 8.98, 19.679], [7.569, 0.956, 16.278], [1.964, 3.242, 13.95], [4.569, 3.528, 16.532], [1.572, 10.475, 15.894], [7.997, 8.274, 14.393], [5.492, 6.932, 15.246], [7.761, 10.082, 16.793], [3.657, 8.91, 15.846], [9.344, 5.573, 15.99], [9.314, 8.439, 15.098], [2.569, 6.876, 18.188], [3.217, 7.3, 13.524], [7.476, 7.219, 18.665], [1.358, 5.11, 14.519], [6.764, 8.981, 16.635], [3.444, 2.607, 16.965], [2.551, 6.598, 12.308], [3.751, 1.238, 14.662], [9.171, 9.451, 16.3], [7.884, 5.563, 15.884], [1.209, 3.665, 18.444]]}, "run_times": ["melt and quench of 2 cells with the learned potential PET-MAD, 64 runs (170 atoms): 2,056 to 5,456 s each on 4 vCPUs (AMD EPYC, Intel Xeon).", "r²SCAN relaxation, 127 runs (170 atoms): 117 to 1,226 s each on 16 vCPUs (AMD EPYC, Intel Xeon).", "HSE06 single point, 4 runs (170 atoms): 515 to 1,251 s each on 16 vCPUs (AMD EPYC, Intel Xeon)."]}